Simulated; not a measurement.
{"formula": "Ba4Y3F17", "space_group": "P1", "property": "refractive index and optical absorption", "method": {"name": "r²SCAN by independent particles, moved to HSE06's gap, without excitons, local fields, phonons or spin–orbit coupling", "program": "dft", "known_error": "In our tests on 54 crystals with direct gaps over 1.2 eV, it missed the refractive index measured below the gap by 3% on average, while Abbe numbers were about a quarter too high, and absorption near the edge was often only half the measured."}, "notes": ["The onsets rest on HSE06's gap, which is too narrow in such halides, and leave out excitons, which lower a real edge and so take back part of that error. In our tests on five, that gap lay from 1.5 eV under the measured edge of absorption to 0.3 above it.", "The remaining notes are on the crystal's structure and ground state.", "The gap of a halide in r²SCAN is typically 25 to 35% too narrow, by our tests."], "values": {"refractive_index_at_long_wavelengths": 1.55, "electronic_permittivity": 2.41, "refractive_index_at_589_nm": 1.56, "birefringence_at_long_wavelengths": 0.003, "birefringence_at_589_nm": 0.003, "abbe_number": 97, "onset_of_direct_absorption_at_1_per_μm_eV": 9.23, "onset_above_band_gap_eV": 0.26, "onset_of_direct_absorption_at_10_per_μm_eV": 9.81, "direct_absorption_at_589_nm_per_μm": 0, "efficiency_of_an_ideal_solar_cell_0.5_μm_thick_by_direct_absorption_percent": 0.0}, "structure": {"cell": {"a": 9.262, "b": 9.298, "c": 9.364, "alpha": 72.77, "beta": 72.89, "gamma": 73.03}, "sites": [["Ba", "1a", 0, 0, 0], ["Ba", "1a", 0.0436, 0.6224, 0.789], ["Ba", "1a", 0.1986, 0.946, 0.3699], ["Ba", "1a", 0.2551, 0.5731, 0.1712], ["Ba", "1a", 0.3695, 0.2018, 0.939], ["Ba", "1a", 0.4236, 0.8373, 0.7432], ["Ba", "1a", 0.5767, 0.1554, 0.326], ["Ba", "1a", 0.6225, 0.779, 0.1058], ["Y", "1a", 0.1273, 0.2757, 0.5906], ["Y", "1a", 0.4718, 0.4955, 0.5247], ["Y", "1a", 0.705, 0.4159, 0.8915], ["Y", "1a", 0.7896, 0.0673, 0.6622], ["Y", "1a", 0.8437, 0.7265, 0.4475], ["Y", "1a", 0.9232, 0.3529, 0.2218], ["F", "1a", 0.039, 0.0512, 0.6573], ["F", "1a", 0.0485, 0.8048, 0.2736], ["F", "1a", 0.0491, 0.5386, 0.5106], ["F", "1a", 0.0967, 0.1518, 0.1366], ["F", "1a", 0.1168, 0.2898, 0.3486], ["F", "1a", 0.1276, 0.4352, 0.0421], ["F", "1a", 0.1735, 0.7457, 0.9197], ["F", "1a", 0.2275, 0.1089, 0.7898], ["F", "1a", 0.2672, 0.3992, 0.6938], ["F", "1a", 0.2998, 0.7039, 0.603], ["F", "1a", 0.3184, 0.8872, 0.0508], ["F", "1a", 0.3258, 0.0735, 0.5096], ["F", "1a", 0.3481, 0.3783, 0.4202], ["F", "1a", 0.3964, 0.6702, 0.3207], ["F", "1a", 0.451, 0.0286, 0.1944], ["F", "1a", 0.4951, 0.3423, 0.0712], ["F", "1a", 0.5226, 0.4668, 0.7549], ["F", "1a", 0.5317, 0.6217, 0.9676], ["F", "1a", 0.574, 0.2377, 0.6006], ["F", "1a", 0.5813, 0.9778, 0.8302], ["F", "1a", 0.6162, 0.6732, 0.4708], ["F", "1a", 0.6628, 0.4302, 0.322], ["F", "1a", 0.6738, 0.9295, 0.5449], ["F", "1a", 0.723, 0.1769, 0.8693], ["F", "1a", 0.7639, 0.8993, 0.2404], ["F", "1a", 0.7685, 0.621, 0.7062], ["F", "1a", 0.8013, 0.2491, 0.1015], ["F", "1a", 0.8202, 0.5263, 0.0184], ["F", "1a", 0.862, 0.3116, 0.5866], ["F", "1a", 0.8573, 0.8729, 0.8736], ["F", "1a", 0.8661, 0.138, 0.3981], ["F", "1a", 0.9058, 0.5812, 0.2691], ["F", "1a", 0.9493, 0.8458, 0.5659], ["F", "1a", 0.9679, 0.3373, 0.8117]], "relaxed_in": "r²SCAN", "starting_structure": "a calculated one from the Materials Project"}, "ground_state": {"method": "r²SCAN", "program": "dft", "energy_above_hull_meV_per_atom": 0, "magnetic_order": "none"}, "notes_on_the_results": {"notes": ["Every transition is moved up by 1.42 eV, which makes the least direct gap 8.97 eV, as in HSE06. That is also its band gap.", "The transition across r²SCAN's least direct gap, at Γ, is weak: its Kane energy 2|p|²/m is 0.08 eV, as a mean over polarisations. The first transition at that point whose mean Kane energy is 1 eV or more lies 0.70 eV higher.", "Some polarisation reaches 1 per μm at 9.18 eV, and at 9.69 eV all of them do, a spread of 0.51 eV. The first polarisation lies at 18° from c and the last at 52° from b, 79° apart. In between, the strongest absorption falls back to 1.4 per μm, at 9.64 eV.", "Up to 16 eV, the mean ε₂, smoothed by 0.1 eV, has a peak of 4.3 at 12.2 eV."]}, "run_times": {"this_property": ["HSE06 single point with band energies (48 atoms, 8 k-points, bands at 4 k-points): 46 s on 32 vCPUs (AMD EPYC).", "r²SCAN single point with independent-particle optics (48 atoms, 3×3×3 k-mesh, 444 bands, k·p interpolation between the k-points): 4.8 min on 16 vCPUs (Intel Xeon).", "r²SCAN single point with independent-particle optics (48 atoms, 3×3×3 k-mesh, 1 k-point for the optics, 190 empty bands): 2.4 min on 16 vCPUs (Intel Xeon).", "Together these used 2.3 vCPU-hours."]}}